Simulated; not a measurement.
{"formula": "Ni2Zn5", "space_group": "P4/mbm", "property": "optical response and colour of a metal", "method": {"name": "r²SCAN", "program": "dft", "known_error": "In our tests on 21 metals, its reflectance near 633 nm missed the measured one by 4 percentage points in the median, but by 19 to 28 in copper, TiN and AuAl₂, and in an earlier test by 38 in VN."}, "notes": ["The spectrum is that of independent particles, without local fields or spin–orbit coupling. The free electrons' damping isn't calculated, but taken as 0.1 eV. The transitions between bands are smeared by 0.1 eV, and their lifetimes, which would smooth peaks and dips, are left out.", "A reflectance is a flat surface's at normal incidence, and the colour is that of its mirror reflection in daylight. They and ε are means over polarisations. The film is free-standing and has that mean ε, and the sunlight is AM1.5G. The sphere is far smaller than the wavelength, and a value for a range is a mean over photon energy. The dip is the lowest clear local minimum from 390 to 750 nm, and its place is only rough.", "The lowest plasmon is taken as the first energy at which ε₁ rises through zero with an ε₂ under 2, or under 5 if that zero is sharp. The strongest peak of energy loss can lie far higher. Over 8 eV ε₁ often grazes zero, so the plasmon can be many eV wide, and another zero could have counted. Its energy hasn't been tested against measurement."], "values": {"unscreened_plasma_energy_of_free_electrons_eV": 6.53, "least_unscreened_plasma_energy_over_polarisations_eV": 5.52, "polarisation_of_plasmon_and_onset": "across c", "lowest_plasmon_eV": 13.25, "interband_onset_eV": null, "reflectance_percent": {"450 nm": 53, "550 nm": 48, "633 nm": 42, "650 nm": 42}, "permittivity_at_633_nm": {"ε1": 6.1, "ε2": 14}, "dip_in_reflectance": {"wavelength_nm": 660, "reflectance_percent": 41}, "interband_ε2": {"0.5 eV": 30, "0.75 eV": 19, "1 eV": 11, "1.25 eV": 8.7, "1.5 eV": 8.6, "2 eV": 14, "3 eV": 24, "5 eV": 5.6}, "colour_CIELAB": {"L*": 75, "a*": -4, "b*": -5, "C*": 6}, "sunlight_absorbed_by_an_opaque_piece_percent": 38, "daylight_through_a_10_nm_film_percent": 25, "width_of_hyperbolic_range_eV": 0.0, "absorption_of_a_small_sphere_in_water_um2_per_um3": {"400 to 700 nm": 12, "700 to 1350 nm": 7.7}, "mean_interband_ε2_from_800_to_2500_nm": 14}, "structure": {"cell": {"a": 8.483, "c": 2.551}, "sites": [["Ni", "4g", 0.1807, 0.6807, 0], ["Zn", "2c", 0, 0.5, 0.5], ["Zn", "8j", 0.0617, 0.2071, 0.5]], "relaxed_in": "r²SCAN", "starting_structure": "a calculated one from the Alexandria database"}, "ground_state": {"method": "r²SCAN", "program": "dft", "energy_above_hull_meV_per_atom": 43, "magnetic_order": "none"}, "notes_on_the_results": {"notes": ["The free electrons' plasma energy is 6.53 eV (7.0 across c and 5.5 along c). The plasmon is given for light polarised across c, where the crystal conducts best. That polarisation's ε₁ first rises through zero at 1.81 eV, but with an ε₂ of 9.6 that is too damped to count as a plasmon. The lowest zero that is sharp, or has little loss, is the plasmon at 13.25 eV.", "Up to 8 eV, the mean ε₂ of the transitions between bands has a local peak of 24 at 3.1 eV. For light polarised across c, the ε₂ of the transitions between bands is already over 1 at 0.3 eV, the lowest energy that is looked at, so no onset is given. A clear window, in which it stays under 1 just above the plasmon, is looked for only where the plasmon lies under 5 eV.", "At 633 nm, depending on the polarisation, it reflects 41% across c and 45% along c, a contrast of 4 points.", "Between 0.5 and 5 eV, a small sphere of it in water absorbs with its most prominent peak at 1.70 eV, where its cross-section for each volume is 16 μm² per μm³ and ε is −3.5 + 8.7i for the polarisation that absorbs most. By 5 eV that cross-section has risen further, to 76. The sphere's plasmon needs ε₁ near −3.5 and a small ε₂.", "From 1.28 eV to 1.81 eV, ε₁ is negative for one polarisation and positive for another, and that is the widest of several such stretches. But to count as hyperbolic it has to be larger in size than ε₂ in both, and no such range is 0.05 eV wide. Within that stretch it comes nearest at 1.66 eV, where ε is −4.9 + 8.6i across c and 7.9 + 14i along c."]}, "run_times": {"this_property": ["r²SCAN single point with independent-particle optics (14 atoms, 324 k-points, 178 bands, k·p interpolation between the k-points): 3.0 min on 4 vCPUs (AMD EPYC)."]}}